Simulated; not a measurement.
{"step": "Rh(Me-amd)(CO)2* → Rh(CO)2* + Me-amd*", "covered_by": "NH*, 9 in the cell, or 5.7 a nm²", "abbreviations": {"Me-amd": "N,N'-dimethylacetamidinate, C4H9N2"}, "face": "Rh(111)", "about": "Part of a network of reactions for the thermal atomic layer deposition of Rh on itself. The slab was cut from the crystal at rev-vdW-DF2's lattice (a = 3.811 Å), and is 6.6 Å thick, with its lowest 50% of atoms held. In rev-vdW-DF2's tests of this slab with Cl, CO and an adatom, a finer k-mesh than the energies' moved an energy of adsorption by up to 0.01 eV (0.6%), a wider cell (where the site was the same) by 0.04 eV (2.1%), and more held layers by 0.06 eV (3.0%), where the percentages are of those energies' mean size. The clean slab has no moment in rev-vdW-DF2, but r²SCAN+rVV10 has a magnetic state that is 3 meV an atom lower, which isn't used.", "method": "Plane-wave PAW DFT in our DFT code. rev-vdW-DF2 made the structures and vibrations, from starts that learned potentials proposed, and r²SCAN+rVV10, optB88-vdW and RPBE are single points on those structures. optB88-vdW is close kin to rev-vdW-DF2, so their agreement shows little. RPBE has no dispersion, so it binds large fragments too weakly, to the slab and to each other. A star marks what is adsorbed. Energies are electronic, with no zero-point energy unless they say so. PET-MAD ran with D3 dispersion. The slab is Rh100, with its lowest 50 atoms held, in a cell of 1.57 nm² by 25 Å, with a dipole correction. Its k-mesh is 2×2 shifted for structures and 3×3 for energies, which are extrapolated from a Gaussian smearing of 0.2 eV. Each energy had a search for lower electronic states. rev-vdW-DF2's also tested for a magnet, and the other methods have spin only where it found one. In a bond or a structure the slab's atoms are marked (s) and the layer's (l), and z is from the slab's highest atom under the layer alone. Atoms count as bonded within 1.22 times the sum of their covalent radii plus 0.1 Å, and hollows of different stacking aren't told apart. Wavenumbers are with the slab held still, so by the reduced mass the stretch of a bond to one of its atoms is too low, by up to about half where that atom is much the lighter. The layer is held still too, so the stretch of a heavy atom's bond to one of its light atoms can be several times too low. The layer's copies are spectators, and whatever the equation names is added to them. Every structure has that same count, which stay whole on the slab but are arranged anew, and its energy is taken against the layer alone, as its own search arranged it, which needn't be the lowest way. What is added can squeeze the spectators into the rest of a small cell, which can cost more than on a wide face at this coverage. Only a metal atom that is added, bare or in a complex, may bond to spectators, and not if one of its ligands is their like. Any other bond to one counts as another species, and so as another step. Whether such a layer would form, or last at a process's temperature, isn't tested here. Each reactant and product is at its lowest found, in a cell of its own with the whole layer. But Rh(Me-amd)(CO)2* was sought by landing the free molecule, so a lower form may lie behind a barrier. A path may pass through such a form, and the values still count from the given one.", "the_layer_alone_in_rev-vdW-DF2": {"copies_by_their_bonds": {"N to 3 Rh": 9}}, "search": "The learned potential PET-MAD began 32 scans, tried tops in 160 further arrangements of the spectators, and refined the lowest. DFT tried 4 of its lowest paths, and a lower one may exist. Moves between sites, of the spectators too, are taken to be faster than the step.", "known_errors": ["Against 15 barriers of small molecules on Ru, Rh, Ir and NiAl, derived from measurements (three are those of functionals that match molecular beams, one of them RPBE), the mean absolute error was 0.41 eV (46% of the mean size) in rev-vdW-DF2, 0.50 (55%) in r²SCAN+rVV10, 0.35 (39%) in optB88-vdW and 0.16 (18%) in RPBE. On average rev-vdW-DF2 put the 7 from the gas 0.56 eV (77%) too low, the 5 splittings on the surface 0.29 eV (31%) too low and the 3 recombinations 0.28 eV (22%) too high. In rev-vdW-DF2, 29 differences between them of over 0.2 eV (0.87 on average) were 58% off, and 86% had the right sign. So rev-vdW-DF2 missed our pass mark (0.2 eV and 25%, with differences under 50% off and 85% right in sign). RPBE met it. Trends between faces are barely tested. No measured case had a halogen, a precursor or a large ligand, or was on Mo or a silicide.", "In all 26 whole reactions that were checked against tabulated enthalpies (of metal halides, carbonyls and RuO₄), all four methods put the way from the gaseous precursor to the film too far uphill, by a mean 1.6 to 1.9 eV a molecule (47% to 57% of the mean size). Their spread doesn't show this error, and how it's shared among the steps is unknown.", "That check is of clean faces. Among spectators only two values were checked, water's binding among O on Ru and CO's barrier to burning among O on Rh (with 0.44 of a layer, against the measured 0.5), and the mean absolute error was 0.18 eV (20% of the mean size) in rev-vdW-DF2, 0.33 (37%) in r²SCAN+rVV10, 0.18 (21%) in optB88-vdW and 0.27 (30%) in RPBE. These are too few for a pass.", "A lower arrangement may exist. A fragment that is no step's reactant has seldom had such a start.", "Of 161 random states and tops on covered faces, a search twice as long from another seed found one lower by over 0.1 eV for 29 (18%), by 1.12 eV at most, and only a higher one for 25. It found one for 1 of the 2 that had none.", "In 14 random cases with no spin in the narrower cells, VASP's r²SCAN+rVV10 gave the saddles' heights over their two ends within 0.008 eV of this program's on average (1.0% of their mean size), and 0.04 eV at worst."], "outcome": "The top is a saddle that was converged on DFT's forces, with a negative curvature along its mode. DFT relaxations from its two sides gave the structures before and after it. Those could stop at 0.05 eV/Å, so either may be a shelf and no true minimum.", "top_above_the_reactants_eV": {"covered": {"rev-vdW-DF2": 0.49, "r²SCAN+rVV10": 0.38, "optB88-vdW": 0.46, "RPBE": 1.06, "range": "0.68 eV, 114% of their mean size (0.11 eV without RPBE)"}, "clean": {"r²SCAN+rVV10": 0.3, "optB88-vdW": 0.26, "RPBE": 0.38}}, "top_above_the_free_molecule_eV": {"covered": {"rev-vdW-DF2": -1.86, "r²SCAN+rVV10": -2.48, "optB88-vdW": -1.94, "RPBE": 0.8, "range": "3.28 eV, 185% of their mean size (0.62 eV without RPBE)", "signs": "differ, but only by RPBE's"}, "clean": {"rev-vdW-DF2": -3.29, "r²SCAN+rVV10": -3.93, "optB88-vdW": -3.25, "RPBE": -0.59}}, "rise_of_the_top_from_the_clean_face_eV": {"rev-vdW-DF2": 1.42, "r²SCAN+rVV10": 1.45, "optB88-vdW": 1.31, "RPBE": 1.4, "range": "0.14 eV, 10% of their mean size (0.14 eV without RPBE)", "signs": "agree"}, "entrance": "PET-MAD pressed the molecule through the layer onto the slab and lifted it off in several ways, and DFT relaxed only the highest point of the lowest one or two, with the height of its centre held and springs that keep its bonds from stretching far, which can raise it. A point whose layer then moved by over 0.8 Å is passed over, so the easiest way in may be lower. It lay 3.0 Å from the slab, and at -0.72 eV against the free molecule in rev-vdW-DF2. So no clear barrier over the gas was seen, but the potential may hide one further in.", "rates": {"about": "By transition-state theory, at kT/h over the highest in free energy of the top and the two sides, with no tunnelling, diffusion or count of equivalent paths. Where two fragments meet, a constant is per site, and is to be multiplied by both coverages. The adsorbate's atoms vibrate harmonically on a rigid slab, with imaginary modes and those under 50 cm⁻¹ raised to that, which understates the entropy of what is loosely bound. They leave out the layer's own vibrations and the entropy of its arrangements. The products apart have no energy here, so no rise to them is counted.", "°C": [200, 300, 400], "forward": {"rev-vdW-DF2_zero_point_change_to_the_top_eV": -0.02, "rev-vdW-DF2_prefactor_over_the_top_at_300_°C_per_s": "8.3e+11", "log10_rate_constant_per_s": {"rev-vdW-DF2": [6.9, 7.8, 8.4], "r²SCAN+rVV10": [8.1, 8.8, 9.2], "optB88-vdW": [7.2, 8.0, 8.6], "RPBE": [0.8, 2.7, 4.1], "range": [7.3, 6.1, 5.1], "range_without_RPBE": [1.2, 1.0, 0.8]}}, "from_the_gas": {"about": "Of an ideal gas that is trapped at every collision, and then either leaves or takes this step, on 15 sites a nm². It assumes a free way to where the path begins, which may be a ready hole in the layer, so the real chance may be orders of magnitude lower.", "collisions_per_site_and_s_at_10_Pa": [5200.0, 4700.0, 4300.0], "log10_chance_per_collision_if_the_way_in_is_free": {"rev-vdW-DF2": [0.0, 0.0, 0.0], "r²SCAN+rVV10": [0.0, 0.0, 0.0], "optB88-vdW": [0.0, 0.0, 0.0], "RPBE": [-16.5, -14.9, -13.8], "range": [16.5, 14.9, 13.8], "range_without_RPBE": [0.0, 0.0, 0.0]}}}, "in_rev-vdW-DF2": {"apart": {"Rh(Me-amd)(CO)2*": "Rh to 3 Rh; C to 1 Rh (×2)"}, "along_the_path": {"before": {"eV_against_the_top_on_the_structures_mesh": -0.03, "parting_Rh1–N6_Å": 2.18, "bonded": "Rh to 3 Rh; N to 1 Rh (×2); C to 1 Rh"}, "top": {"eV_against_the_top_on_the_structures_mesh": 0.0, "parting_Rh1–N6_Å": 2.29, "bonded": "Rh to 2 Rh; N to 1 Rh (×2); C to 1 Rh"}, "after": {"eV_against_the_top_on_the_structures_mesh": -0.17, "parting_Rh1–N6_Å": 3.46, "bonded": "Rh to 3 Rh; N to 1 Rh (×2); C to 1 Rh"}}, "at_the_top": {"bonds_to_the_slab_Å": {"Rh1–Rh(s)": [2.55, 2.73], "N6–Rh(s)": [2.11], "N12–Rh(s)": [2.07], "C19–Rh(s)": [1.97]}, "own_bonds_Å": {"Rh1–N6": 2.29, "C2–N6": 1.47, "N6–C7": 1.37, "C7–C8": 1.51, "C7–N12": 1.32, "N12–C13": 1.46, "Rh1–C17": 1.84, "C17–O18": 1.17, "Rh1–C19": 1.99, "C19–O20": 1.19}, "bader_charge_e": -0.65, "bader_charges_e": {"Rh1": 0.33, "C2": 0.32, "N6": -1.02, "C7": 0.96, "C8": 0.02, "N12": -1.06, "C13": 0.32, "C17": 0.85, "O18": -1.16, "C19": 0.8, "O20": -1.13}, "work_function_eV": {"the_layer_alone": 3.68, "with_it": 3.62}, "wavenumbers_cm-1": "41i 31 54 65 80 93 97 100 131 144 173 195 222 226 240 252 283 297 350 355 367 371 424 439 458 489 498 518 607 793 953 992 1012 1064 1078 1092 1118 1124 1307 1347 1361 1387 1400 1406 1414 1421 1439 1449 1495 1734 1877 2860 2888 2912 2942 2946 2952 2967 3009 3085", "to_the_nearest_spectators_Å": ["H3–H(l) 2.38", "O18–H(l) 2.41", "H14–H(l) 2.88"], "structure_Å": "Rh1 0.00 0.00 2.07; C2 1.74 2.45 2.81; H3 2.70 2.98 2.96; H4 1.08 3.11 2.22; H5 1.26 2.28 3.79; N6 1.94 1.21 2.06; C7 2.67 0.22 2.68; C8 2.98 0.40 4.15; H9 3.60 1.30 4.29; H10 2.06 0.54 4.74; H11 3.52 -0.46 4.57; N12 3.14 -0.81 2.00; C13 3.70 -1.94 2.74; H14 4.69 -1.71 3.17; H15 3.84 -2.78 2.04; H16 3.02 -2.28 3.53; C17 -0.83 -1.31 3.06; O18 -1.40 -2.15 3.65; C19 -1.31 1.49 1.88; O20 -1.90 2.06 2.74; Rh(s) 0.50 -0.91 -0.26; Rh(s) -0.87 1.48 -0.05; Rh(s) 1.88 1.41 -0.04; Rh(s) 3.18 -0.92 -0.07; H(l) 3.18 5.18 2.19; H(l) -2.26 -3.84 2.17; H(l) 7.39 -1.65 2.17"}}, "notes": ["The two faces' tops are bound in unlike ways, so their difference includes a change of path."], "notes_on_the_results": {"doubts": ["Rh(Me-amd)(CO)2* on the clean face has a ligand that touches its Rh only by another atom than the usual C, which is 2.60 Å away."]}, "run_times": ["a search for a fragment's layers with the learned potential PET-MAD (162 atoms): 2,649 s on 16 vCPUs (AMD EPYC).", "anneals by molecular dynamics, and relaxations with a learned potential, and not DFT (118 atoms): 111 s on one shared H100.", "relaxations with a learned potential, and not DFT (118 atoms): 1 s on one shared H100.", "rev-vdW-DF2 relaxation of a slab in our DFT code, 4 runs (118 atoms): 83 to 121 s each on 16 vCPUs (AMD EPYC).", "rev-vdW-DF2 single point on a slab in our DFT code, with a search for lower electronic states, 4 runs (118 to 138 atoms): 56 to 1,836 s each on 16 vCPUs (AMD EPYC, Intel Xeon).", "a search for a fragment's poses with the learned potential PET-MAD (120 atoms): 2,304 s on 16 vCPUs (AMD EPYC).", "a search for a step's saddles with the learned potential PET-MAD, 2 runs (120 to 138 atoms): 3,266 to 4,219 s each on 16 vCPUs (AMD EPYC, Intel Xeon).", "a search for a fragment's poses among spectators with the learned potential PET-MAD (138 atoms): 1,703 s on 16 vCPUs (AMD EPYC).", "rev-vdW-DF2 search for a saddle and its ends in our DFT code, with the learned potential PET-MAD choosing the steps (138 atoms): 2,130 s on 16 vCPUs (AMD EPYC).", "r²SCAN+rVV10 single point on a slab in our DFT code, with a search for lower electronic states, 2 runs (118 to 138 atoms): 341 to 774 s each on 16 vCPUs (AMD EPYC, Intel Xeon).", "optB88-vdW single point on a slab in our DFT code, with a search for lower electronic states, 2 runs (118 to 138 atoms): 131 to 481 s each on 16 vCPUs (AMD EPYC, Intel Xeon).", "RPBE single point on a slab in our DFT code, with a search for lower electronic states, 2 runs (118 to 138 atoms): 106 to 113 s each on 16 vCPUs (AMD EPYC).", "rev-vdW-DF2 force constants of an adsorbate by finite differences in our DFT code, 4 runs (138 atoms): 1,125 to 1,724 s each on 16 vCPUs (AMD EPYC, Intel Xeon)."]}